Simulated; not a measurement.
{"formula": "BaNiZnGa2", "space_group": "P4/mmm", "property": "relaxed structure and formation energy", "method": {"name": "r²SCAN", "program": "dft", "known_error": "On alloys and other crystals with few anions or none in our tests, it missed measured formation enthalpies by 0.05 eV per atom and volumes by 1.5% on average. Its competing phases and elements may have used any of our builds. Put on one zero, their energies agreed within 0.13 meV per atom in nine of ten, but about one magnetic run in fifty ended in another state."}, "notes": ["A learned potential took the relaxation's first steps, and DFT finished it. No distortion of lower symmetry was looked for, except any that an order of spins or orbitals brings, so the crystal may be unstable against one.", "The hull is built from a list of measured and predicted phases of these elements, in the same method. Most of those were relaxed by a learned potential and then loosely by DFT, which in a few left the potential's cell as it was.", "In our tests the cohesive energies of 22 transition metals missed by 0.4 eV per atom on average, and a compound carries its elements' errors in proportion.", "The states at the Fermi level are averaged over about 0.1 eV.", "Our list of phases has no other structure of this formula, so none was compared."], "structure": {"cell": {"a": 4.669, "c": 4.792}, "sites": [["Ba", "1a", 0, 0, 0], ["Ni", "1d", 0.5, 0.5, 0.5], ["Zn", "1c", 0.5, 0.5, 0], ["Ga", "2e", 0, 0.5, 0.5]], "relaxed_in": "r²SCAN", "before_relaxation": {"source": "a calculated one from the Alexandria database", "space_group": "P4/mmm", "cell": {"a": 4.725, "c": 4.842}, "sites": [["Ba", "1a", 0, 0, 0], ["Ni", "1d", 0.5, 0.5, 0.5], ["Zn", "1c", 0.5, 0.5, 0], ["Ga", "2e", 0, 0.5, 0.5]]}}, "values": {"formation_energy_eV_per_atom": -0.322, "energy_above_hull_meV_per_atom": 125, "cohesive_energy_eV_per_atom": 3.09, "band_gap_eV": 0.0, "states_at_fermi_level_per_eV_per_atom": 0.36, "unenhanced_sommerfeld_coefficient_mJ_per_K2_per_mol_of_atoms": 0.84, "density_g_per_cm3": 6.37, "volume_Å3_per_atom": 20.9, "magnetic_order": "none", "dimensions_of_bonding": 3, "is_polar": false, "nearest_neighbours_Å": {"Ni–Ga": 2.33, "Ni–Zn": 2.4, "Ba–Zn": 3.3}, "neighbours": {"Ba": "4 Zn at 3.30 Å and 8 Ga at 3.35 Å [cuboctahedron]", "Ni": "4 Ga at 2.33 Å and 2 Zn at 2.40 Å", "Zn": "2 Ni at 2.40 Å (180° apart) and 4 Ba at 3.30 Å", "Ga": "2 Ni at 2.33 Å (180° apart), 4 Ga at 3.30 Å, 4 Ba at 3.35 Å and 4 Zn at 3.35 Å"}, "lowest_mixture_of_other_formulas": [{"formula": "BaGa2", "space_group": "P6/mmm", "share_of_atoms": 0.6, "formation_energy_eV_per_atom": -0.577, "structure_is_from": "the Materials Project"}, {"formula": "NiZn", "space_group": "P4/mmm", "share_of_atoms": 0.4, "formation_energy_eV_per_atom": -0.254, "structure_is_from": "the Materials Project"}], "energy_above_that_mixture_meV_per_atom": 125}, "notes_on_the_results": {"notes": ["The formation energy is relative to bcc Ba, ferromagnetic fcc Ni, hcp Zn and α-Ga.", "No lower state came from starting with parallel or opposed spins."]}, "run_times": {"relaxation_and_ground_state": ["The learned potential PET-OMat, first guess at the structure, which DFT may not use (5 atoms): 7 s on 4 vCPUs (Intel Xeon).", "r²SCAN single point, 14 runs: from 8 s (5 atoms, 320 k-points, spin-polarised, light settings) to 29 s (10 atoms, 160 k-points, spin-polarised, light settings) on 4 vCPUs, summing to 3.6 min.", "r²SCAN relaxation (5 atoms, 360 k-points, 5 steps): 16 s on 4 vCPUs (Intel Xeon).", "r²SCAN single point with band energies (5 atoms, 400 k-points, bands at 207 k-points): 8 s on 4 vCPUs (AMD EPYC).", "Together these used 16 vCPU-minutes."]}}